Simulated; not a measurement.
{"material": "ErH₂ on ZnO(000-1)", "family": "contacts to zinc oxide and gallium oxide", "design": {"semiconductor": "ZnO", "face": "(000-1)", "contact": "ErH2"}, "name": "ErH₂ on ZnO(000-1)", "semiconductor": "ZnO", "semiconductor_face": "(000-1)", "contact": "ErH2", "contact_structure": "relaxed from COD 9009012", "contact_space_group": "Fm-3m", "spin": "none, so any magnetic order is left out", "terminating_element": null, "segregated_element": null, "method": "Periodic cells of alternating semiconductor and contact, each with two interfaces and its own orientation of the contact, which takes the strain. The learned potential PET-MAD chose each cell's endings and arrangement. Our DFT code then relaxed all but the semiconductor's middle in r²SCAN (PAW, 480 eV). That build's own runs of the bulk crystals set its energies and levels against tables of the crystals' lattices, energies of formation and HSE06 band edges. A barrier joins r²SCAN's Fermi level to the bulk's HSE06 band edges through the electrostatic potential in that middle, with spin–orbit coupling in the valence edge. It is the named face's, and the interface energy is the mean of that face's and the opposite one's. The interface energy is against the bulk semiconductor and the strained contact, whose strain energy is the learned potential's, at the chemical potentials given, which are in the middle of any range that is left free, and against the pure element for any added atoms. That with no reservoir has each cell at the potentials that favour it least, of those that the two crystals allow. A relaxation has settled once its forces are under 0.12 eV/Å and the next step promises under 0.03 eV, or once they are under 0.35 eV/Å and two steps have gained under 0.03 eV.", "check_against_measurements": {"summary": "This method failed its comparison with measurements on such contacts. Against published electron barriers of 28 contacts on ZnO and β-Ga₂O₃, it was 0.57 eV off (root mean square), and 0.28 eV too low on average. The difference between two contacts was 0.75 eV off, which is worse than the 0.25 eV of predicting none, as it makes barriers vary with the metal far more than measured ones do. Compounds and interface energies are unchecked. That comparison came before the search was made to favour stoichiometric faces, and a rerun of most of its cases was still worse than predicting none. The calculated gaps of ZnO and β-Ga₂O₃ are only 2.50 and 4.19 eV, against a measured 3.35 (as quoted in Allen's thesis, University of Canterbury, 2008) and 4.88 (as quoted by Mock et al., Physical Review B 96, 245205, 2017), so hole barriers are probably too low. So these values are this method's, and aren't known to be a real contact's.", "properties": {}}, "notes": ["on this polar face the barrier is rough, as the potential's slope in the semiconductor's middle is followed in a straight line to the face", "the 4f electrons of Er are held in the core, as for a trivalent atom", "every interface is clean and at 0 K; the search lets the outer 3 to 4 Å of each crystal mix, which for a reactive metal can take up most or all of the contact, as that may be only 11 Å thick", "the search is short and can miss the lowest arrangement, and the barriers have no image lowering or band bending", "the k-mesh is shifted to leave out the zone's centre, so states at a band's very edge aren't sampled; a negative barrier means that the Fermi level lies in the band, and its size is rough", "VASP supplied the band edges' small steps from the k-mesh to the true extrema, and the spin–orbit shift", "the learned potential was given Y in place of Er", "in choosing the cells, any more or less O than a stoichiometric face has was priced at whichever end of the semiconductor's range of chemical potentials favours it least", "the search could add or remove outer atoms, so the element that meets the contact needn't be the one that usually ends this face"], "caution": "Some of these results are doubtful; see the notes after them.", "electron_barrier_eV": null, "hole_barrier_eV": null, "hse06_band_gap_eV": 2.5, "interface_energy_J_per_m2": -5.45, "interface_energy_with_no_reservoir_J_per_m2": -1.89, "values_are": "means over the cells", "cells_without_a_result": 0, "barrier_standard_error_eV": null, "barrier_standard_error_is": null, "chemical_potentials_against_the_elements_eV": {"Zn": -1.64, "O": -1.64, "Er": -1.17, "H": -0.59}, "cells": [{"contact_face": "(111)", "contact_strains_percent": [3.7, 3.7], "area_angstrom2": 36.3, "formula": "H24Er16O39Zn32", "electron_barrier_eV": null, "hole_barrier_eV": null, "interface_energy_J_per_m2": -5.45, "rough_electron_barrier_at_the_opposite_face_eV": null, "depth_of_the_deepest_atom_whose_bonding_differs_from_the_bulks_angstrom": 5.3, "k_mesh": [6, 6, 1], "largest_force_eV_per_angstrom": 0.064, "relaxation_settled": true, "thickest_mixed_layer_angstrom": 3.6, "contact_atoms": 40, "contact_atoms_over_3.6_angstrom_from_the_semiconductors": 10, "structure_from_the_learned_potential": {"lattice_angstrom": [[6.478, 0.0, 0.0], [3.239, 5.61, 0.0], [2.586, 1.035, 38.202]], "species": ["H", "H", "Er", "Er", "Er", "H", "H", "H", "H", "O", "O", "O", "Er", "Er", "Er", "O", "O", "O", "Er", "O", "O", "Zn", "O", "Zn", "Zn", "Zn", "Zn", "Zn", "Zn", "Zn", "O", "O", "O", "O", "Zn", "Zn", "Zn", "Zn", "O", "O", "O", "O", "Zn", "Zn", "Zn", "Zn", "O", "O", "O", "O", "Zn", "Zn", "Zn", "Zn", "O", "O", "O", "O", "Zn", "Zn", "Zn", "Zn", "O", "O", "O", "O", "Zn", "Zn", "Zn", "Zn", "O", "O", "O", "O", "Zn", "Zn", "Zn", "Zn", "O", "Er", "Er", "Er", "O", "O", "O", "H", "H", "H", "O", "O", "H", "Er", "Er", "Er", "H", "H", "H", "H", "H", "H", "H", "H", "Er", "Er", "Er", "H", "H", "H", "H", "H", "H"], "cartesian_positions_angstrom": [[4.009, 2.18, -18.283], [6.302, 3.365, -18.141], [5.632, 2.18, -16.358], [2.296, 3.976, -16.093], [2.295, 0.391, -16.092], [0.133, 0.278, -15.729], [3.487, 2.183, -15.827], [6.61, 4.087, -15.739], [1.258, 2.183, -15.314], [5.434, 2.188, -14.077], [2.36, 4.082, -13.838], [2.361, 0.286, -13.84], [1.095, 2.187, -13.213], [4.482, 4.013, -12.908], [4.491, 0.373, -12.918], [6.508, 3.741, -11.87], [6.514, 0.622, -11.88], [3.997, 2.184, -11.69], [5.868, 2.193, -10.44], [7.674, 2.199, -9.094], [4.803, 2.451, -8.302], [2.836, 2.816, -7.994], [3.134, -0.237, -7.598], [1.185, 0.532, -7.952], [5.009, 0.513, -7.722], [6.617, 3.389, -7.734], [0.042, 0.011, -5.682], [1.679, 2.807, -5.754], [3.166, -0.016, -5.531], [4.836, 2.806, -5.302], [4.84, 0.907, -4.993], [6.499, 3.717, -4.941], [1.607, 0.958, -4.903], [3.247, 3.795, -4.91], [4.858, 0.935, -2.929], [6.478, 3.74, -2.929], [1.619, 0.935, -2.929], [3.239, 3.74, -2.929], [0.0, 0.0, -2.296], [1.619, 2.805, -2.296], [3.239, 0.0, -2.296], [4.858, 2.805, -2.296], [0.0, 0.0, -0.316], [1.619, 2.805, -0.316], [3.239, 0.0, -0.316], [4.858, 2.805, -0.316], [4.858, 0.935, 0.316], [6.478, 3.74, 0.316], [1.619, 0.935, 0.316], [3.239, 3.74, 0.316], [4.858, 0.935, 2.296], [6.478, 3.74, 2.296], [1.619, 0.935, 2.296], [3.239, 3.74, 2.296], [0.0, 0.0, 2.929], [1.619, 2.805, 2.929], [3.239, 0.0, 2.929], [4.858, 2.805, 2.929], [-0.001, -0.006, 4.902], [1.621, 2.78, 4.896], [3.253, 0.003, 4.891], [4.839, 2.817, 4.891], [4.864, 0.951, 5.543], [6.478, 3.735, 5.513], [1.628, 0.915, 5.554], [3.222, 3.736, 5.568], [6.481, 3.735, 7.454], [4.862, 0.997, 7.497], [1.664, 0.844, 7.514], [3.171, 3.729, 7.534], [6.47, 0.0, 8.162], [1.579, 2.735, 8.147], [6.554, 5.592, 8.149], [4.833, 2.86, 8.193], [7.522, 2.368, 9.998], [4.989, 3.537, 10.031], [6.022, 0.236, 10.097], [6.832, 5.184, 10.131], [3.964, 3.168, 11.616], [2.047, 3.217, 12.739], [4.968, 1.517, 12.836], [4.978, 4.885, 12.864], [9.306, 5.243, 13.263], [2.757, 1.198, 13.276], [6.331, 3.176, 13.331], [7.325, 4.898, 14.144], [3.662, 3.205, 14.289], [7.232, 5.019, 14.873], [5.091, 1.37, 15.137], [5.034, 5.099, 15.152], [8.171, 3.142, 15.215], [9.4, 5.09, 15.607], [2.922, 1.364, 15.608], [6.016, 3.212, 15.877], [3.754, 3.214, 16.617], [7.293, 5.102, 16.643], [7.289, 1.341, 16.617], [8.022, 3.221, 17.983], [5.456, 2.078, 17.733], [2.913, 1.258, 17.985], [5.469, 4.339, 17.739], [9.395, 5.176, 17.99], [3.882, 3.215, 18.838], [7.186, 5.06, 18.874], [7.188, 1.373, 18.866], [4.963, 5.164, 19.755], [4.964, 1.265, 19.755], [8.897, 2.018, 20.066], [4.089, 3.218, 20.994], [7.04, 5.158, 21.318], [7.038, 1.277, 21.325]]}, "structure_relaxed_in_r2scan": {"lattice_angstrom": [[6.478, 0.0, 0.0], [3.239, 5.61, 0.0], [2.512, 0.944, 37.946]], "species": ["H", "H", "Er", "Er", "Er", "H", "H", "H", "H", "O", "O", "O", "Er", "Er", "Er", "O", "O", "O", "Er", "O", "O", "Zn", "O", "Zn", "Zn", "Zn", "Zn", "Zn", "Zn", "Zn", "O", "O", "O", "O", "Zn", "Zn", "Zn", "Zn", "O", "O", "O", "O", "Zn", "Zn", "Zn", "Zn", "O", "O", "O", "O", "Zn", "Zn", "Zn", "Zn", "O", "O", "O", "O", "Zn", "Zn", "Zn", "Zn", "O", "O", "O", "O", "Zn", "Zn", "Zn", "Zn", "O", "O", "O", "O", "Zn", "Zn", "Zn", "Zn", "O", "Er", "Er", "Er", "O", "O", "O", "H", "H", "H", "O", "O", "H", "Er", "Er", "Er", "H", "H", "H", "H", "H", "H", "H", "H", "Er", "Er", "Er", "H", "H", "H", "H", "H", "H"], "cartesian_positions_angstrom": [[4.11, 2.163, -18.186], [6.359, 3.346, -18.007], [5.676, 2.169, -16.3], [2.321, 3.946, -16.046], [2.324, 0.406, -16.052], [0.18, 0.267, -15.707], [3.512, 2.178, -15.795], [6.654, 4.08, -15.731], [1.298, 2.173, -15.314], [5.493, 2.178, -14.105], [2.425, 4.056, -13.865], [2.428, 0.288, -13.866], [1.148, 2.172, -13.258], [4.568, 3.959, -12.974], [4.575, 0.406, -12.982], [6.557, 3.708, -11.952], [6.56, 0.633, -11.952], [4.077, 2.175, -11.797], [5.944, 2.191, -10.53], [7.66, 2.224, -9.134], [4.741, 2.421, -8.626], [2.851, 2.725, -8.043], [3.106, -0.219, -7.602], [1.194, 0.624, -7.863], [4.948, 0.62, -7.718], [6.465, 3.349, -7.739], [0.002, -0.001, -5.631], [1.677, 2.801, -5.749], [3.168, -0.043, -5.548], [4.856, 2.823, -5.445], [4.822, 0.918, -4.953], [6.516, 3.714, -4.89], [1.594, 0.94, -4.908], [3.245, 3.775, -4.896], [4.858, 0.935, -2.929], [6.478, 3.74, -2.929], [1.619, 0.935, -2.929], [3.239, 3.74, -2.929], [0.0, 0.0, -2.296], [1.619, 2.805, -2.296], [3.239, 0.0, -2.296], [4.858, 2.805, -2.296], [0.0, 0.0, -0.316], [1.619, 2.805, -0.316], [3.239, 0.0, -0.316], [4.858, 2.805, -0.316], [4.858, 0.935, 0.316], [6.478, 3.74, 0.316], [1.619, 0.935, 0.316], [3.239, 3.74, 0.316], [4.858, 0.935, 2.296], [6.478, 3.74, 2.296], [1.619, 0.935, 2.296], [3.239, 3.74, 2.296], [0.0, 0.0, 2.929], [1.619, 2.805, 2.929], [3.239, 0.0, 2.929], [4.858, 2.805, 2.929], [-0.003, 0.042, 4.916], [1.618, 2.828, 4.911], [3.26, 0.05, 4.904], [4.832, 2.854, 4.901], [4.866, 0.995, 5.547], [6.467, 3.778, 5.497], [1.63, 0.958, 5.532], [3.22, 3.784, 5.552], [6.437, 3.819, 7.448], [4.875, 1.074, 7.539], [1.672, 0.94, 7.516], [3.167, 3.824, 7.541], [6.48, 0.093, 8.128], [1.565, 2.831, 8.084], [6.551, 5.669, 8.117], [4.807, 2.938, 8.187], [7.448, 2.645, 9.947], [5.02, 3.587, 10.077], [6.469, 0.26, 10.136], [6.853, 5.324, 10.102], [3.988, 3.043, 11.655], [2.045, 3.055, 12.706], [4.963, 1.413, 12.813], [4.921, 4.758, 12.856], [9.243, 5.085, 13.251], [2.765, 1.067, 13.263], [6.317, 3.078, 13.332], [7.297, 4.769, 14.232], [3.72, 3.086, 14.27], [7.218, 4.884, 14.968], [5.093, 1.227, 15.085], [4.997, 5.026, 15.104], [8.175, 2.998, 15.134], [9.382, 4.957, 15.525], [2.92, 1.256, 15.511], [5.941, 3.096, 15.723], [3.778, 3.104, 16.521], [7.315, 4.966, 16.61], [7.309, 1.278, 16.57], [8.149, 3.12, 17.963], [5.489, 2.02, 17.658], [2.932, 1.142, 17.913], [5.484, 4.222, 17.664], [9.409, 5.081, 17.92], [3.862, 3.112, 18.684], [7.208, 4.93, 18.747], [7.214, 1.294, 18.717], [4.954, 5.105, 19.608], [4.962, 1.123, 19.604], [8.88, 1.918, 19.938], [4.137, 3.118, 20.765], [7.023, 5.04, 21.221], [7.025, 1.202, 21.246]]}}], "notes_on_the_results": {"why_null": "Values of electron_barrier_eV, hole_barrier_eV, barrier_standard_error_eV, barrier_standard_error_is and rough_electron_barrier_at_the_opposite_face_eV that aren't known to be sound are left out.", "notes": ["in cell 1 one or more of the contact's atoms have at least four O neighbours, as in their oxide, which the mixed layer's thickness can miss; the barrier is that of this reacted interface", "in cell 1 the two interfaces together hold much more O than the semiconductor's formula gives, as the search could add and remove atoms; a real contact with less O to draw on could have another barrier", "in the cell part of the thin contact has sheared or left its crystal's sites, and the interface energy includes what that gained", "in its cell the two crystals have mixed, so the interface isn't abrupt: the barrier there is that of the mixed layer found, and not of the contact's own crystal and face, and the interface energy includes the heat of that reaction, as far as this thin cell and short search let it go", "the search could add or remove atoms at the chemical potentials given, as if from a reservoir, and the interface energy includes what that gained; had the two crystals been their only source, with pure elements left over, the same cells would give −1.89 J/m², or less if those elements reacted in turn", "the bulk lattices, and any relaxation that isn't's, with its printed forces, are from older builds, which hold a lanthanide's 4f shell in the core by other PAW files: pslibrary's, with an added f projector"]}, "run_times": ["structure search with the learned potential PET-MAD (111 atoms): 846 s on 16 vCPUs (AMD EPYC).", "r²SCAN relaxation in our DFT code (111 atoms): 227 s on 16 vCPUs (Intel Xeon).", "r²SCAN single point of a contact's cell in our DFT code (111 atoms): 102 s on 16 vCPUs (AMD EPYC).", "r²SCAN single point of the bulk semiconductor in our DFT code (4 atoms): 3 s on 16 vCPUs (AMD EPYC).", "r²SCAN single points of the bulk references in our DFT code, 6 runs (2 to 4 atoms): 3 to 10 s each on 8 vCPUs (AMD EPYC, Intel Xeon)."]}